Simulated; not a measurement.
{"formula": "Co5Ni", "space_group": "P-62m", "property": "magnetic ground state among collinear orders", "method": {"name": "r²SCAN", "program": "dft", "known_error": "On metals of V to Ni other than oxides and halides in our tests, it told rightly whether a magnet has a net moment or is an antiferromagnet in 82 of 96, made strong magnets' net moments 14% too large on average, and gave moments to 13 of 22 that have no magnetic order. Its competing phases and elements may have used one too. Put on one zero, their energies agreed within 0.13 meV per atom in nine of ten, but about one magnetic run in fifty ended in another state."}, "notes": ["The moments are spins alone, and a site's is that within a sphere whose radius is about 0.4 of its atom's shortest bond.", "A label such as Co1 counts that element's sites, in the structure's order.", "Moments that are too large can reverse the polarisation's sign, as they do in iron.", "r²SCAN puts the magnetic metals Cr, Fe and Co too low in energy beside many of their compounds, so one that has been made can seem unstable, most of all where that element is among its competing phases.", "In our tests r²SCAN made most magnetic metals' net moments too large, a few by over half. A weak moment can be several times too large, and even a large one may not be real."], "caution": "Some of these results are doubtful; see the notes after them.", "values": {"magnetic_order": "ferromagnetic", "kind_of_order_is_decided_in_this_method": true, "net_moment_μB_per_formula_unit": 9.5, "magnetisation_T": 1.74, "site_moments_μB": {"Co1": 1.89, "Co2": 1.91, "Ni": 0.75}, "spin_polarisation_at_fermi_level_percent": -69, "list_of_orders": [{"order": "parallel spins", "energy_meV_per_magnetic_atom": 0}, {"order": "spins opposed in half of the Co2–Ni pairs at 2.46 Å, half of the Co1–Co2 pairs at 2.46 Å and none of the Co2–Co2 pairs at 2.47 Å", "energy_meV_per_magnetic_atom": 174}, {"order": "spins opposed in none of the Co2–Ni pairs at 2.46 Å, 1/3 of the Co1–Co2 pairs at 2.46 Å and 4/9 of the Co2–Co2 pairs at 2.47 Å", "energy_meV_per_magnetic_atom": 213}]}, "structure": {"cell": {"a": 4.286, "c": 3.997}, "sites": [["Co", "2c", "1/3", "2/3", 0], ["Co", "3g", 0.3331, 0, 0.5], ["Ni", "1a", 0, 0, 0]], "relaxed_in": "r²SCAN", "starting_structure": "a calculated one from the Alexandria database"}, "ground_state": {"method": "r²SCAN", "program": "dft", "energy_above_hull_meV_per_atom": 23}, "notes_on_the_results": {"notes": ["By their coarse meshes of k-points, the list's energies can be several meV off.", "The polarisation is averaged over about 0.1 eV, and is negative since it favours the minority spin.", "This is the lowest state found from 12 collinear starts. The list's distances and energies, per Co or Ni atom, are from rougher runs with fewer k-points, on the structure relaxed from parallel spins. With the two compared states relaxed and with the full k-points, the best other state lies 145 meV per Co or Ni atom higher. The list leaves out further states, from +253 up."]}}